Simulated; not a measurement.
{"series": "Guests as interstitials at the coincidence interface of tetragonal WSi2(110) with Si-terminated 3C-SiC(111)", "what_changes": "the guest", "about": "These values are gathered from the members' own records, and the series may have further members that aren't given here. A pair of members is compared in the methods that have both. The methods disagree on it if two put it in opposite orders, each by more than any stated margin, and it's otherwise too close to tell if one is within that margin. Signs are counted likewise. A percentage is null where the mean size is within the margin. Agreement between methods doesn't show that they're right.", "quantities": [{"quantity": "segregation energy, in eV: the guest's lowest form at the interface less its lowest in the bulk, so negative where it's bound", "methods_and_checks": ["r²SCAN relaxations, from a learned potential's search, with the other methods as single points on those structures, scaled to their own lattices. They're at 0 K, with one guest in a small periodic cell. A guest is kept to its named sort of site, in the bulk too, though it may prefer another. In our tests on 6 cases at interfaces, twice the area moved the lowest segregation energy by 0.04 eV on average (8% of the mean size, and at most 0.11 eV), and the change in the work of separation by 0.07 eV on average (8% of the mean size, and at most 0.18 eV). Harder searches on other potentials found a form over 0.05 eV lower, in the bulk or at the interface, in none of 20 random cases, and on the faces in 4 of 20. None of those tests had a compound wire or SiO2. An added guest in a conducting compound has many forms. The perfect crystal's energy, from which a segregation energy counts, is corrected to a cell of 432 sites, by a method's own change there, or else by that of r²SCAN (or RPBE, for RPBE+D4). In MoSi2 and WSi2 a defect's energy can converge slowly with the cell's size. So a weak binding's sign may differ at a lower coverage. Too few measurements could be compared to pass or fail our segregation energies at interfaces. Against the only one, a loosely measured enthalpy at Al's interface with Al₂O₃, r²SCAN bound the guest too weakly, by 57% of the measured size."], "members": [{"member": "B as an interstitial", "r²SCAN": -2.25, "PBEsol": -2.11, "RPBE": -2.08}, {"member": "C as an interstitial", "r²SCAN": -4.63, "PBEsol": -3.93, "RPBE": -3.93}, {"member": "N as an interstitial", "r²SCAN": -4.16, "PBEsol": -3.56, "RPBE": -3.57}, {"member": "O as an interstitial", "r²SCAN": -4.72, "PBEsol": -4.14, "RPBE": -4.08}, {"member": "F as an interstitial", "r²SCAN": -4.86, "PBEsol": -4.58, "RPBE": -4.41}], "agreement": {"margin": 0.05, "all methods": {"on_each_member's_sign": {"agree": 5, "disagree": 0}, "on_each_pair's_order": {"agree": 10, "disagree": 0}}, "PBEsol against r²SCAN": {"on_each_member's_sign": {"agree": 5, "disagree": 0}, "on_each_pair's_order": {"agree": 10, "disagree": 0}, "mean_difference": 0.46, "mean_absolute_difference_as_percent_of_the_mean_size": 11.2, "mean_absolute_difference_in_changes_between_members_as_percent_of_their_mean_size": 24.9}, "RPBE against r²SCAN": {"on_each_member's_sign": {"agree": 5, "disagree": 0}, "on_each_pair's_order": {"agree": 10, "disagree": 0}, "mean_difference": 0.51, "mean_absolute_difference_as_percent_of_the_mean_size": 12.4, "mean_absolute_difference_in_changes_between_members_as_percent_of_their_mean_size": 21.6}}}, {"quantity": "change in the ideal work of separation, in eV for each guest, when the interface is parted into two free faces, with the guest on the face of the wire", "methods_and_checks": ["r²SCAN relaxations, from a learned potential's search, with the other methods as single points on those structures, scaled to their own lattices. They're at 0 K, with one guest in a small periodic cell. A guest is kept to its named sort of site, in the bulk too, though it may prefer another. In our tests on 6 cases at interfaces, twice the area moved the lowest segregation energy by 0.04 eV on average (8% of the mean size, and at most 0.11 eV), and the change in the work of separation by 0.07 eV on average (8% of the mean size, and at most 0.18 eV). Harder searches on other potentials found a form over 0.05 eV lower, in the bulk or at the interface, in none of 20 random cases, and on the faces in 4 of 20. None of those tests had a compound wire or SiO2. An added guest in a conducting compound has many forms. This sort missed its lab check, of the sign of a guest's effect on adhesion. With the guest in the lowest form that counted on either face, r²SCAN (in some cases r²SCAN+rVV10) had the right sign in 12 of 13 cases where it lowers a measured adhesion, and in 6 of 11 where it raises one (3 of 11 before we found values on oxides' faces unsound, and stopped counting them). With the guest kept on the wire's face those were 9 of 13 and 9 of 11. Most of the measurements are loose, and a bare face can be far more reactive than a real one."], "members": [{"member": "B as an interstitial", "note": "In r²SCAN, PBEsol and RPBE, on the faces, the cell without the guest is magnetic, and the guest can change its moments. ", "r²SCAN": -0.17, "PBEsol": -0.13, "RPBE": -0.3}, {"member": "C as an interstitial", "note": "In r²SCAN, PBEsol and RPBE, on the faces, the cell without the guest is magnetic, and the guest can change its moments. ", "r²SCAN": 0.01, "PBEsol": -0.21, "RPBE": -0.2}, {"member": "N as an interstitial", "note": "In r²SCAN, PBEsol and RPBE, on the faces, the cell without the guest is magnetic, and the guest can change its moments. ", "r²SCAN": -0.5, "PBEsol": -0.57, "RPBE": -0.57}, {"member": "O as an interstitial", "note": "In r²SCAN, PBEsol and RPBE, on the faces, the cell without the guest is magnetic, and the guest can change its moments. ", "r²SCAN": -0.13, "PBEsol": -0.45, "RPBE": -0.59}, {"member": "F as an interstitial", "note": "In r²SCAN, PBEsol and RPBE, on the faces, the cell without the guest is magnetic, and the guest can change its moments. ", "r²SCAN": -2.1, "PBEsol": -2.29, "RPBE": -2.53}], "agreement": {"margin": 0.05, "all methods": {"on_each_member's_sign": {"agree": 4, "disagree": 0, "too_close_to_tell": 1}, "on_each_pair's_order": {"agree": 7, "disagree": 1, "too_close_to_tell": 2}}, "PBEsol against r²SCAN": {"on_each_member's_sign": {"agree": 4, "disagree": 0, "too_close_to_tell": 1}, "on_each_pair's_order": {"agree": 8, "disagree": 1, "too_close_to_tell": 1}, "mean_difference": -0.152, "mean_absolute_difference_as_percent_of_the_mean_size": 28.9, "mean_absolute_difference_in_changes_between_members_as_percent_of_their_mean_size": 19.0}, "RPBE against r²SCAN": {"on_each_member's_sign": {"agree": 4, "disagree": 0, "too_close_to_tell": 1}, "on_each_pair's_order": {"agree": 8, "disagree": 0, "too_close_to_tell": 2}, "mean_difference": -0.26, "mean_absolute_difference_as_percent_of_the_mean_size": 44.7, "mean_absolute_difference_in_changes_between_members_as_percent_of_their_mean_size": 23.5}}}, {"quantity": "change in the ideal work of separation, in eV for each guest, when the interface is parted into two free faces, with the guest on the face of the other material", "methods_and_checks": ["r²SCAN relaxations, from a learned potential's search, with the other methods as single points on those structures, scaled to their own lattices. They're at 0 K, with one guest in a small periodic cell. A guest is kept to its named sort of site, in the bulk too, though it may prefer another. In our tests on 6 cases at interfaces, twice the area moved the lowest segregation energy by 0.04 eV on average (8% of the mean size, and at most 0.11 eV), and the change in the work of separation by 0.07 eV on average (8% of the mean size, and at most 0.18 eV). Harder searches on other potentials found a form over 0.05 eV lower, in the bulk or at the interface, in none of 20 random cases, and on the faces in 4 of 20. None of those tests had a compound wire or SiO2. An added guest in a conducting compound has many forms. This sort missed its lab check, of the sign of a guest's effect on adhesion. With the guest in the lowest form that counted on either face, r²SCAN (in some cases r²SCAN+rVV10) had the right sign in 12 of 13 cases where it lowers a measured adhesion, and in 6 of 11 where it raises one (3 of 11 before we found values on oxides' faces unsound, and stopped counting them). With the guest kept on the wire's face those were 9 of 13 and 9 of 11. Most of the measurements are loose, and a bare face can be far more reactive than a real one."], "members": [{"member": "B as an interstitial", "note": "In r²SCAN, PBEsol and RPBE, on the faces, the cell without the guest is magnetic, and the guest can change its moments. ", "r²SCAN": -1.21, "PBEsol": -1.45, "RPBE": -1.4}, {"member": "C as an interstitial", "note": "In r²SCAN, PBEsol and RPBE, on the faces, the cell without the guest is magnetic, and the guest can change its moments. ", "r²SCAN": 0.17, "PBEsol": -0.44, "RPBE": -0.22}, {"member": "N as an interstitial", "note": "In r²SCAN, PBEsol and RPBE, on the faces, the cell without the guest is magnetic, and the guest can change its moments. ", "r²SCAN": -0.52, "PBEsol": -1.04, "RPBE": -0.9}, {"member": "O as an interstitial", "note": "In r²SCAN, PBEsol and RPBE, on the faces, the cell without the guest is magnetic, and the guest can change its moments. ", "r²SCAN": -0.77, "PBEsol": -1.23, "RPBE": -1.26}, {"member": "F as an interstitial", "note": "In r²SCAN, PBEsol and RPBE, on the faces, the cell without the guest is magnetic, and the guest can change its moments. ", "r²SCAN": -3.66, "PBEsol": -3.79, "RPBE": -3.98}], "agreement": {"margin": 0.05, "all methods": {"on_each_member's_sign": {"agree": 4, "disagree": 1}, "on_each_pair's_order": {"agree": 10, "disagree": 0}}, "PBEsol against r²SCAN": {"on_each_member's_sign": {"agree": 4, "disagree": 1}, "on_each_pair's_order": {"agree": 10, "disagree": 0}, "mean_difference": -0.392, "mean_absolute_difference_as_percent_of_the_mean_size": 31.0, "mean_absolute_difference_in_changes_between_members_as_percent_of_their_mean_size": 14.9}, "RPBE against r²SCAN": {"on_each_member's_sign": {"agree": 4, "disagree": 1}, "on_each_pair's_order": {"agree": 10, "disagree": 0}, "mean_difference": -0.354, "mean_absolute_difference_as_percent_of_the_mean_size": 28.0, "mean_absolute_difference_in_changes_between_members_as_percent_of_their_mean_size": 8.0}}}]}